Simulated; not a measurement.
{"formula": "YMgSe2", "space_group": "R3m", "property": "magnetic ground state among collinear orders", "method": {"name": "r²SCAN", "program": "dft", "known_error": "On metals with no moment on V to Ni or in an f shell in our tests, it told rightly whether a magnet has a net moment or is an antiferromagnet in 4 of 7, gave moments to 7 of 18 that have no magnetic order, and made weak magnets' moments several times too large. Its competing phases and elements may have used any of our builds. Put on one zero, their energies agreed within 0.13 meV per atom in nine of ten, but about one magnetic run in fifty ended in another state."}, "notes": ["The moments are spins alone, and a site's is that within a sphere whose radius is about 0.4 of its atom's shortest bond.", "r²SCAN can give a metal moments that are too large, or that the real one lacks, and can choose the wrong order."], "caution": "Some of these results are doubtful; see the notes after them.", "values": {"magnetic_order": "ferromagnetic", "kind_of_order_is_decided_in_this_method": false, "net_moment_μB_per_formula_unit": 0.98, "magnetisation_T": 0.13, "site_moments_μB": {"Y": 0.34}, "list_of_orders": [{"order": "parallel spins", "energy_meV_per_magnetic_atom": 0}, {"order": "spins opposed in all of the Y–Y pairs at 7.29 Å", "energy_meV_per_magnetic_atom": 0.8}, {"order": "no moments", "energy_meV_per_magnetic_atom": 153}]}, "structure": {"cell": {"a": 3.876, "c": 20.822}, "sites": [["Y", "3a", 0, 0, 0], ["Mg", "3a", 0, 0, 0.1678], ["Se", "3a", 0, 0, 0.5745], ["Se", "3a", 0, 0, 0.7576]], "relaxed_in": "r²SCAN", "starting_structure": "a calculated one from the Alexandria database"}, "ground_state": {"method": "r²SCAN", "program": "dft", "energy_above_hull_meV_per_atom": 72}, "notes_on_the_results": {"notes": ["By their coarse meshes of k-points, the list's energies can be several meV off.", "The polarisation is averaged over about 0.1 eV, and is negative since it favours the minority spin.", "The magnetic order is undecided, since the lowest states are too close to rank with confidence. One of them has opposed spins and no net moment, and the values are for another.", "This is the lowest state found from six collinear starts. The list's distances and energies, per Y, are from rougher runs with fewer k-points, on the structure relaxed from parallel spins. With the full k-points, and relaxed only where that promised a gain, the best other state lies 0.8 meV per Y higher.", "The Y ions lie on a symmetry axis and, by a rough count from the net moment, may have their d level partly filled, and no run started from a Jahn–Teller distortion that alternates from ion to ion. So r²SCAN could have missed a gap that needs such a distortion, or an order of the orbitals or charges.", "The minority spin has a gap of 2.75 eV, with the Fermi level within 0.05 eV of its upper edge."]}}